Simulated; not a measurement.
{"formula": "Mg2Mo3O8", "space_group": "P6_3mc", "property": "spontaneous polarisation and its reversal", "method": {"name": "r²SCAN+U (U = 2.7 eV on Mo), with a search for a non-polar structure from which the Berry phase could be followed, at 0 K", "program": "The DFT code, with our own scripts for that search"}, "notes": ["The reference was relaxed with its symmetry held, and is given with its own axes, origin and order of sites.", "Of two possible references that were found, DFT was given only the one that a learned potential, PET-OMat, chose after relaxing each itself. No value here is the potential's.", "The remaining notes are on the crystal's structure and ground state.", "In our tests on oxides, the gap in r²SCAN with a U missed measured ones by 0.5 eV on average, and was about as often too wide as too narrow.", "A U works against bonds between atoms of Mo or W, and favours moments in their place: in our tests with r²SCAN, it removed the pairs of MoO₂'s measured structure, and took the real La₂Mo₂O₇ from 9 to 67 meV per atom above the hull. This crystal has such bonds, so its energy above the hull is probably too high."], "caution": "Some of these results are doubtful; see the notes after them.", "values": {"spontaneous_polarisation_μC_per_cm2": null, "switching_barrier_upper_bound_meV_per_atom": null, "polar_well_depth_upper_bound_meV_per_atom": null, "ideal_switching_field_upper_bound_MV_per_cm": null, "reference_energy_above_the_crystal_meV_per_atom": 157, "reference_structure": {"space_group": "P6_3/mmc", "cell": {"a": 5.63, "c": 10.335}, "sites": [["Mg", "4f", "1/3", "2/3", 0.0197], ["Mo", "6h", 0.834, 0.668, 0.25], ["O", "4e", 0, 0, 0.132], ["O", "12k", 0.492, 0.984, 0.6294]]}}, "structure": {"cell": {"a": 5.764, "c": 9.909}, "sites": [["Mg", "2b", "1/3", "2/3", 0], ["Mg", "2b", "1/3", "2/3", 0.4347], ["Mo", "6c", 0.1456, 0.8544, 0.6964], ["O", "2a", 0, 0, 0.0532], ["O", "2b", "1/3", "2/3", 0.8021], ["O", "6c", 0.1678, 0.8322, 0.3129], ["O", "6c", 0.4873, 0.5127, 0.5801]], "relaxed_in": "r²SCAN+U (U = 2.7 eV on Mo)", "starting_structure": "a measured one from the Crystallography Open Database"}, "ground_state": {"method": "r²SCAN+U", "program": "dft", "energy_above_hull_meV_per_atom": 68, "magnetic_order": "none"}, "notes_on_the_results": {"notes": ["No polarisation or barrier is given. The reference is a non-polar structure halfway to the reversed crystal, but it has no gap, or one under 0.15 eV, in r²SCAN+U (whose gaps are usually too narrow). Routes that move the atoms far, as a large turn of a group does, or that shear the cell much, as sliding layers do, aren't tried.", "With no path to it, a reference this high says little of how firmly the crystal is polar, and no depth is given for the polar well."], "on_the_method": {"known_error": "In our tests on eight crystals a second program repeated the reference's energy within about 4 meV per atom, but those references all had sound paths to their crystals, and lay less than 200 meV per atom above them."}}, "run_times": {"this_property": ["The learned potential PET-OMat, screening of polarisation-switching paths (26 atoms, 2 paths): 19 s on 4 vCPUs (AMD EPYC).", "r²SCAN+U relaxation, 4 runs (26 atoms): from 82 s (60 k-points, 16 steps) to 4.4 min (320 k-points, 11 steps) on 16 vCPUs, summing to 9.5 min.", "Together these used 2.6 vCPU-hours."]}}